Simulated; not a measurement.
{"formula": "Ni2(SO4)3", "space_group": "R-3", "property": "Bader charges", "method": {"name": "r²SCAN+U (U = 2.4 eV on Ni), with Bader's analysis of the density", "program": "our DFT code", "known_error": "In our tests on over 100 crystals, our DFT code's and VASP's mean charges of an element differed by 0.01 e in the median, and by about 0.3 e at most, in perchlorates, where our DFT code's match a calculation with all the electrons."}, "notes": ["Sites are numbered by element in the order of the structure's list, and are given only where an element's atoms differ by 0.05 e or more.", "A Bader charge is not an oxidation state: in a salt it's usually smaller, and in an alloy it also counts how the atoms share the space.", "Our own script averages the atoms' charges, and gives any maximum of the density on a bond between two like atoms of a non-metal or metalloid to those atoms.", "The remaining notes are on the crystal's structure and ground state.", "In our tests on oxides of divalent Mn or Ni, the gap in r²SCAN with a U was mostly too narrow, by up to 1.8 eV.", "r²SCAN+U can choose the wrong magnetic order, or give one to a crystal that really has none."], "caution": "The crystal's structure or ground state is in some doubt; see the notes after the results.", "structure": {"cell": {"a": 8.071, "c": 22.181}, "sites": [["Ni", "6c", 0, 0, 0.1417], ["Ni", "6c", 0, 0, 0.3451], ["S", "18f", 0.0079, 0.2955, 0.2509], ["O", "18f", 0.0178, 0.2166, 0.193], ["O", "18f", 0.0457, 0.8293, 0.0849], ["O", "18f", 0.0884, 0.8588, 0.7022], ["O", "18f", 0.0987, 0.8708, 0.3981]], "relaxed_in": "r²SCAN+U (U = 2.4 eV on Ni)", "starting_structure": "a calculated one from the Materials Project"}, "values": {"mean_charges_e": {"Ni": 1.56, "S": 4.11, "O": -1.29}, "charges_of_unlike_sites_e": {"Ni1": 1.54, "Ni2": 1.59, "O1": -1.37, "O2": -1.27, "O3": -1.22, "O4": -1.3}, "mean_basin_volumes_Å3": {"Ni": 8.1, "S": 3.4, "O": 14.6}}, "ground_state": {"method": "r²SCAN+U", "program": "our DFT code", "energy_above_hull_meV_per_atom": 79, "magnetic_order": "antiferromagnetic"}, "notes_on_the_results": {"notes": ["The basins leave out 3% of the cell, where the density is under 0.001 electrons per bohr³.", "The remaining notes are on the crystal's structure and ground state.", "Learned potentials relaxed some other structures of this formula and put them higher, and DFT didn't calculate them, so one may still be lower."]}, "run_times": {"this_property": ["Our DFT code, r²SCAN+U single point with Bader charges (34 atoms, 100 k-points, spin-polarised): 79 s on 16 vCPUs (AMD EPYC)."]}}